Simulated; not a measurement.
{"formula": "Y3Ru3Ga8", "space_group": "Immm", "property": "relaxed structure and formation energy", "method": {"name": "r²SCAN", "program": "dft", "known_error": "On alloys and other crystals with few anions or none in our tests, it missed measured formation enthalpies by 0.05 eV per atom and volumes by 1.5% on average. Its competing phases and elements may have used any of our builds. Put on one zero, their energies agreed within 0.13 meV per atom in nine of ten, but about one magnetic run in fifty ended in another state."}, "notes": ["A learned potential took the relaxation's first steps, and DFT finished it. No distortion of lower symmetry was looked for, except any that an order of spins or orbitals brings, so the crystal may be unstable against one.", "The hull is built from a list of measured and predicted phases of these elements, in the same method. Most of those were relaxed by a learned potential and then loosely by DFT, which in a few left the potential's cell as it was.", "In our tests the cohesive energies of 22 transition metals missed by 0.4 eV per atom on average, and a compound carries its elements' errors in proportion.", "The states at the Fermi level are averaged over about 0.1 eV.", "A label such as Y1 counts that element's sites, in the structure's order.", "The formation energy is relative to hcp Y (ferromagnetic in r²SCAN, unlike the real metal; the moments lower that metal by about 40 meV per Y atom), hcp Ru and α-Ga.", "Our list of phases has no other structure of this formula, so none was compared."], "values": {"formation_energy_eV_per_atom": -0.596, "energy_above_hull_meV_per_atom": 47, "cohesive_energy_eV_per_atom": 4.45, "band_gap_eV": 0.0, "states_at_fermi_level_per_eV_per_atom": 0.43, "unenhanced_sommerfeld_coefficient_mJ_per_K2_per_mol_of_atoms": 1.01, "density_g_per_cm3": 7.43, "volume_Å3_per_atom": 17.99, "magnetic_order": "none", "dimensions_of_bonding": 3, "is_polar": false, "nearest_neighbours_Å": {"Ru–Ga": 2.5, "Y–Ru": 2.95, "Y–Ga": 3.0}, "neighbours": {"Y1": "12 Ga (4 at 3.14 and 8 at 3.24 Å) and 4 Ru at 3.35 Å", "Y2": "4 Ru (2 at 2.95 and 2 at 3.04 Å) and 10 Ga (4 at 3.00, 4 at 3.19 and 2 at 3.55 Å)", "Ru1": "4 Ga at 2.56 Å, 4 Y at 2.95 Å and 4 Ru at 3.04 Å [distorted cuboctahedron]", "Ru2": "6 Ga (2 at 2.50 and 4 at 2.57 Å), 2 Ru at 3.04 Å and 4 Y (2 at 3.04 and 2 at 3.35 Å)", "Ga1": "3 Ru (1 at 2.56 and 2 at 2.57 Å), 4 Ga (2 at 2.62, 1 at 2.75 and 1 at 2.98 Å) and 3 Y (2 at 3.00 and 1 at 3.14 Å)", "Ga2": "1 Ru at 2.50 Å, 4 Ga (1 at 2.59, 2 at 2.62 and 1 at 2.75 Å) and 5 Y (2 at 3.19, 2 at 3.24 and 1 at 3.55 Å)"}, "lowest_mixture_of_other_formulas": [{"formula": "Y2Ru5Ga9", "space_group": "I4/mmm", "share_of_atoms": 0.571, "formation_energy_eV_per_atom": -0.569, "structure_is_by_analogy": true}, {"formula": "YGa2", "space_group": "P6/mmm", "share_of_atoms": 0.214, "formation_energy_eV_per_atom": -0.773, "structure_is_from": "the Materials Project"}, {"formula": "Y2RuGa3", "space_group": "P6_3/mmc", "share_of_atoms": 0.214, "formation_energy_eV_per_atom": -0.711, "structure_is_from": "Alexandria"}], "energy_above_that_mixture_meV_per_atom": 47}, "structure": {"cell": {"a": 4.164, "b": 9.686, "c": 12.492}, "sites": [["Y", "2a", 0, 0, 0], ["Y", "4i", 0, 0, 0.3332], ["Ru", "2d", 0.5, 0, 0.5], ["Ru", "4h", 0, 0.2292, 0.5], ["Ga", "8l", 0, 0.2856, 0.1194], ["Ga", "8l", 0, 0.3661, 0.3303]], "relaxed_in": "r²SCAN", "before_relaxation": {"source": "a calculated one from the Alexandria database", "space_group": "Immm", "cell": {"a": 4.208, "b": 9.744, "c": 12.589}, "sites": [["Y", "2a", 0, 0, 0], ["Y", "4i", 0, 0, 0.3332], ["Ru", "2d", 0.5, 0, 0.5], ["Ru", "4h", 0, 0.229, 0.5], ["Ga", "8l", 0, 0.2856, 0.1189], ["Ga", "8l", 0, 0.3659, 0.3295]]}}, "notes_on_the_results": {"notes": ["No lower state came from starting with parallel or opposed spins."]}, "run_times": {"relaxation_and_ground_state": ["The learned potential PET-MAD, first guess at the structure, which DFT may not use (14 atoms): 10 s on 4 vCPUs (AMD EPYC).", "r²SCAN single point, 8 runs (14 atoms): from 20 s (135 k-points, light settings) to 51 s (135 k-points, spin-polarised, light settings) on 4 vCPUs (Intel Xeon), summing to 4.5 min.", "r²SCAN single point, 5 runs: from 13 s (14 atoms, 375 k-points) to 58 s (28 atoms, 72 k-points, spin-polarised, light settings) on 16 vCPUs (Intel Xeon), summing to 3.3 min.", "r²SCAN relaxation (14 atoms, 160 k-points, 6 steps): 17 s on 16 vCPUs (Intel Xeon).", "r²SCAN single point with band energies (14 atoms, 192 k-points, bands at 166 k-points): 11 s on 16 vCPUs (AMD EPYC).", "Together these used 80 vCPU-minutes."]}}